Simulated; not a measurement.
{"material": "amorphous Al₀.₉Mg₀.₁O₁.₄₅ on SiGe", "family": "amorphous insulators on silicon, germanium and other cubic channels", "design": {"channel": "SiGe", "host": "Al", "guest": "Mg", "share": 0.1, "nitrogen": 0}, "what": "one periodic stack of amorphous Al₀.₉Mg₀.₁O₁.₄₅ and SiGe(001), with two interfaces", "formula": "Al54Mg6Ge44O103Si44", "method": "A stack is periodic, with two abrupt interfaces on SiGe(001), and has no native oxide, interlayer, hydrogen or fixed charge. The insulator has just enough extra anions to take the electrons of the faces' cut bonds. The channel is an unstrained, ordered cell of eight atoms, and not a random alloy. The insulator was melted and quenched between the faces by the learned potential PET-MAD, with every mass set to 25 u, under restraints that keep the channel whole, its back bonds free of anions, the anions apart and the film unpolarised. Then r²SCAN relaxed it for up to about eight steps at one k-point, with the channel's inner planes held, and lined up the two sides by the potentials at their atoms. The insulator's edges are medians over 6 cells of the glass alone, which PET-MAD quenched and r²SCAN relaxed. They are from PBE0 with 1/ε∞ of exact exchange, in one snapshot of PET-MAD's zero-point and 300 K vibrations. The channel's edges are HSE06's at r²SCAN's lattice, with the valence edge raised as spin–orbit coupling raises r²SCAN's. The code is our DFT code, but for the channel's lattice and spin–orbit shift and the glass's ε∞, which are VASP's.", "check_against_measurements": {"summary": "This method failed its check, against internal photoemission from one group on 12 channels and photoemission from seven groups on silicon. Between channels, a change in the insulator's conduction edge over the channel's valence edge was 0.68 eV off (root mean square), where 0.5 was allowed and predicting no change gives 0.70. A change of insulator was 0.69 eV off for electrons, against 0.64, and 0.87 for holes, against 0.92. Without silica, both were about twice as far off as predicting no change. Against internal photoemission, the conduction edges of insulators other than silica lay 0.5 eV too low on silicon, on average, and 0.5 eV too high on germanium. Barriers for holes were 0.7 eV too high on average, and Al₂O₃'s and HfO₂'s on silicon 0.9 to 2.3 eV too high. Nine of the alloy channels weren't compared, SiGe among them. The channel's gap, which the barrier for electrons subtracts, is unchecked, as are the density, the permittivity and the bonds.", "properties": {}}, "caveats": ["The potential feels no long-range field, and it sets where the ions near the interface end up, and so the interface's dipole. Melting eight pairs again in r²SCAN moved their mean barriers by up to 0.7 eV, and the standard errors leave that out.", "A stack has a gap if r²SCAN gives it over 0.3 eV at its one k-point. The others are averaged in, and the mean is unsound if they are the majority.", "By our own rule, a cell is partly crystallised if its cations' strongest Bragg peak is over half a perfect crystal's. Glassy ones have 0.15 to 0.4 of it, and some lie between.", "The hybrid's gaps of these glasses can miss those of real films by about 2 eV either way. Silica's is 9.9 eV against a measured 8.9 (Afanas'ev and Stesmans, 2000)."], "this_stack": {"electron_barrier_ev": 1.499, "hole_barrier_ev": 4.704, "r2scan_gap_at_one_k_point_ev": 0.488}, "mean_of_all_stacks": {"electron_barrier_ev": 1.833, "hole_barrier_ev": 4.37, "percent_with_a_gap": 100.0}, "partly_crystallised": false, "strongest_bragg_peak_of_the_cations": 0.171, "mean_atom_of_the_channel_faces": {"bonds_to_insulator_anions": 2.0, "bonds_to_insulator_cations": 0.0, "bonds_along_the_face": 0.0, "share_with_under_four_bonds": 0.062}, "largest_force_left_ev_angstrom": 0.206, "quench_ps": 13.8, "structure_from_learned_potential": {"lattice_angstrom": [[11.106, 0.0, 0.0], [0.0, 11.106, 0.0], [0.0, 0.0, 31.257]], "sites_fractional": [["Si", 0.0868, 0.0258, 0.4672], ["Ge", 0.2273, 0.2421, 0.4372], ["Si", 0.0309, 0.5146, 0.4412], ["Ge", 0.2295, 0.7334, 0.4393], ["Si", 0.5271, 0.0145, 0.4469], ["Ge", 0.7313, 0.2227, 0.433], ["Si", 0.5265, 0.5083, 0.4446], ["Ge", 0.7345, 0.7218, 0.4417], ["Si", 0.123, 0.3816, 0.3937], ["Ge", 0.379, 0.1168, 0.4019], ["Si", 0.1063, 0.8896, 0.4053], ["Ge", 0.3847, 0.6202, 0.4013], ["Si", 0.6162, 0.3728, 0.3958], ["Ge", 0.8972, 0.1034, 0.4012], ["Si", 0.6237, 0.8735, 0.4007], ["Ge", 0.8828, 0.6176, 0.3991], ["Si", 0.9981, 0.2479, 0.3548], ["Ge", 0.2445, 0.9964, 0.3575], ["Si", 0.001, 0.7536, 0.3573], ["Ge", 0.2526, 0.5047, 0.3538], ["Si", 0.4958, 0.2444, 0.3547], ["Ge", 0.7482, 0.0006, 0.3557], ["Si", 0.5026, 0.7511, 0.3563], ["Ge", 0.7482, 0.4984, 0.3546], ["Si", 0.1223, 0.125, 0.3109], ["Ge", 0.3778, 0.375, 0.3109], ["Si", 0.1223, 0.625, 0.3109], ["Ge", 0.3778, 0.875, 0.3109], ["Si", 0.6223, 0.125, 0.3109], ["Ge", 0.8778, 0.375, 0.3109], ["Si", 0.6223, 0.625, 0.3109], ["Ge", 0.8778, 0.875, 0.3109], ["Si", 0.0027, 0.0, 0.2665], ["Ge", 0.2472, 0.25, 0.2665], ["Si", 0.0027, 0.5, 0.2665], ["Ge", 0.2472, 0.75, 0.2665], ["Si", 0.5027, 0.0, 0.2665], ["Ge", 0.7472, 0.25, 0.2665], ["Si", 0.5027, 0.5, 0.2665], ["Ge", 0.7472, 0.75, 0.2665], ["Si", 0.1223, 0.375, 0.2221], ["Ge", 0.3778, 0.125, 0.2221], ["Si", 0.1223, 0.875, 0.2221], ["Ge", 0.3778, 0.625, 0.2221], ["Si", 0.6223, 0.375, 0.2221], ["Ge", 0.8778, 0.125, 0.2221], ["Si", 0.6223, 0.875, 0.2221], ["Ge", 0.8778, 0.625, 0.2221], ["Si", 0.0027, 0.25, 0.1777], ["Ge", 0.2472, 0.0, 0.1777], ["Si", 0.0027, 0.75, 0.1777], ["Ge", 0.2472, 0.5, 0.1777], ["Si", 0.5027, 0.25, 0.1777], ["Ge", 0.7472, 0.0, 0.1777], ["Si", 0.5027, 0.75, 0.1777], ["Ge", 0.7472, 0.5, 0.1777], ["Si", 0.1223, 0.125, 0.1332], ["Ge", 0.3778, 0.375, 0.1332], ["Si", 0.1223, 0.625, 0.1332], ["Ge", 0.3778, 0.875, 0.1332], ["Si", 0.6223, 0.125, 0.1332], ["Ge", 0.8778, 0.375, 0.1332], ["Si", 0.6223, 0.625, 0.1332], ["Ge", 0.8778, 0.875, 0.1332], ["Si", 0.0053, 0.0027, 0.0889], ["Ge", 0.2455, 0.2527, 0.0878], ["Si", 0.0101, 0.4991, 0.0895], ["Ge", 0.2471, 0.7498, 0.0859], ["Si", 0.5058, 0.0032, 0.0879], ["Ge", 0.7436, 0.2499, 0.0876], ["Si", 0.5044, 0.5047, 0.0865], ["Ge", 0.7422, 0.7521, 0.0882], ["Si", 0.1262, 0.38, 0.0412], ["Ge", 0.3925, 0.1438, 0.0455], ["Si", 0.1195, 0.8807, 0.0418], ["Ge", 0.3861, 0.634, 0.0396], ["Si", 0.6245, 0.3789, 0.0413], ["Ge", 0.8876, 0.1343, 0.0459], ["Si", 0.6261, 0.884, 0.041], ["Ge", 0.8884, 0.632, 0.0503], ["Si", 0.9807, 0.2761, 0.9985], ["Ge", 0.2686, 0.0098, 0.0038], ["Si", 0.9771, 0.7671, 0.001], ["Ge", 0.2765, 0.4855, 0.9957], ["Si", 0.4888, 0.2781, 0.994], ["Ge", 0.7859, 0.9909, 0.0], ["Si", 0.475, 0.7956, 0.9967], ["Ge", 0.7827, 0.4923, 0.0056], ["Al", 0.9545, 0.765, 0.6067], ["O", 0.3713, 0.0541, 0.7971], ["Al", 0.5418, 0.7427, 0.7878], ["Al", 0.3938, 0.789, 0.7238], ["O", 0.3362, 0.0763, 0.6499], ["Al", 0.1125, 0.6173, 0.9239], ["O", 0.8796, 0.8395, 0.5618], ["O", 0.2391, 0.1424, 0.7311], ["Al", 0.5558, 0.8645, 0.6451], ["O", 0.4096, 0.2819, 0.7131], ["O", 0.519, 0.7542, 0.9483], ["Al", 0.1005, 0.5199, 0.7679], ["O", 0.5799, 0.7061, 0.637], ["O", 0.7977, 0.7626, 0.4902], ["Al", 0.1512, 0.2647, 0.7717], ["O", 0.5405, 0.1027, 0.7215], ["Al", 0.2807, 0.6377, 0.8068], ["Al", 0.3689, 0.9044, 0.809], ["O", 0.2211, 0.0217, 0.4873], ["O", 0.5505, 0.9552, 0.6004], ["O", 0.1246, 0.6452, 0.8088], ["Mg", 0.616, 0.922, 0.543], ["O", 0.2888, 0.6113, 0.6824], ["O", 0.9168, 0.4261, 0.6908], ["Al", 0.4803, 0.3877, 0.5367], ["O", 0.9783, 0.4385, 0.4809], ["O", 0.755, 0.2948, 0.4859], ["Al", 0.834, 0.8358, 0.7785], ["O", 0.9096, 0.3373, 0.8477], ["O", 0.3562, 0.7542, 0.7823], ["Al", 0.8343, 0.4927, 0.5913], ["O", 0.7441, 0.0541, 0.5395], ["Al", 0.9841, 0.2484, 0.5899], ["Al", 0.5253, 0.8424, 0.8933], ["O", 0.5545, 0.526, 0.9092], ["Mg", 0.2675, 0.1559, 0.8396], ["Mg", 0.9139, 0.608, 0.7138], ["O", 0.5606, 0.6139, 0.8242], ["O", 0.199, 0.8936, 0.8205], ["O", 0.4942, 0.8415, 0.8373], ["O", 0.0094, 0.9813, 0.7647], ["O", 0.3569, 0.3272, 0.5677], ["Al", 0.6449, 0.1163, 0.923], ["O", 0.9841, 0.4368, 0.598], ["Al", 0.5814, 0.3782, 0.6105], ["Mg", 0.4576, 0.1035, 0.6039], ["Al", 0.2659, 0.9345, 0.6654], ["O", 0.7654, 0.0663, 0.9514], ["Al", 0.8309, 0.8928, 0.6881], ["O", 0.5051, 0.8822, 0.7565], ["O", 0.0474, 0.5281, 0.8822], ["O", 0.7043, 0.7609, 0.7951], ["Al", 0.0429, 0.0206, 0.8268], ["O", 0.3525, 0.0903, 0.5534], ["Al", 0.313, 0.4141, 0.8174], ["Al", 0.8772, 0.0911, 0.7502], ["Al", 0.104, 0.0604, 0.7281], ["O", 0.5093, 0.6728, 0.7285], ["Al", 0.5808, 0.6109, 0.6836], ["O", 0.473, 0.4438, 0.4864], ["O", 0.1391, 0.2552, 0.5709], ["O", 0.5392, 0.2424, 0.6366], ["O", 0.3102, 0.2744, 0.7908], ["Al", 0.5506, 0.2354, 0.6915], ["O", 0.4865, 0.4907, 0.6561], ["O", 0.7603, 0.9747, 0.7605], ["O", 0.1271, 0.6165, 0.4569], ["O", 0.8593, 0.2895, 0.5547], ["Al", 0.7242, 0.2097, 0.5344], ["Al", 0.6295, 0.6416, 0.9322], ["Al", 0.8556, 0.3997, 0.5098], ["O", 0.6632, 0.7476, 0.8897], ["Al", 0.2981, 0.1955, 0.6822], ["Al", 0.6781, 0.3, 0.7705], ["O", 0.5444, 0.2047, 0.954], ["O", 0.0379, 0.1964, 0.9605], ["O", 0.3415, 0.8984, 0.8949], ["O", 0.2743, 0.2815, 0.4887], ["O", 0.8722, 0.0496, 0.6936], ["Al", 0.9754, 0.0519, 0.6463], ["O", 0.8821, 0.8674, 0.9839], ["O", 0.9527, 0.8046, 0.8155], ["O", 0.4854, 0.9581, 0.494], ["O", 0.2068, 0.8142, 0.6344], ["Al", 0.1322, 0.1455, 0.9207], ["O", 0.0123, 0.1973, 0.7345], ["O", 0.382, 0.3691, 0.9796], ["Al", 0.3541, 0.5679, 0.6343], ["O", 0.9946, 0.2243, 0.6472], ["O", 0.885, 0.379, 0.9826], ["Mg", 0.307, 0.4464, 0.7127], ["O", 0.2222, 0.5037, 0.6087], ["O", 0.9001, 0.0664, 0.8417], ["Al", 0.5266, 0.2348, 0.8487], ["Al", 0.6176, 0.9696, 0.7332], ["Al", 0.4839, 0.5228, 0.8619], ["O", 0.7311, 0.4149, 0.6264], ["O", 0.2953, 0.5149, 0.771], ["O", 0.1363, 0.386, 0.7302], ["O", 0.5959, 0.2857, 0.5564], ["O", 0.0863, 0.1608, 0.4465], ["O", 0.9248, 0.8861, 0.6429], ["Al", 0.2324, 0.3483, 0.6028], ["O", 0.8, 0.2033, 0.7814], ["Al", 0.8935, 0.9914, 0.5466], ["O", 0.1153, 0.0165, 0.6742], ["Al", 0.0743, 0.5633, 0.6081], ["Al", 0.7878, 0.7055, 0.5429], ["O", 0.1382, 0.398, 0.8128], ["Mg", 0.0947, 0.8009, 0.7708], ["O", 0.6314, 0.7428, 0.5518], ["Al", 0.4156, 0.172, 0.763], ["O", 0.5348, 0.4986, 0.5745], ["Al", 0.1912, 0.8778, 0.8779], ["O", 0.1195, 0.1466, 0.8071], ["O", 0.4123, 0.1517, 0.8758], ["O", 0.8462, 0.602, 0.8465], ["Al", 0.2656, 0.2122, 0.537], ["Al", 0.394, 0.0405, 0.9155], ["O", 0.5475, 0.9892, 0.9154], ["Al", 0.7647, 0.4235, 0.6827], ["O", 0.292, 0.8348, 0.5396], ["O", 0.2649, 0.0836, 0.9485], ["O", 0.1075, 0.7463, 0.8874], ["O", 0.1564, 0.2649, 0.8851], ["O", 0.6266, 0.607, 0.4581], ["O", 0.3288, 0.5566, 0.8506], ["O", 0.942, 0.5101, 0.7734], ["O", 0.2306, 0.3162, 0.6572], ["O", 0.6728, 0.319, 0.7125], ["O", 0.453, 0.3754, 0.8456], ["O", 0.3771, 0.673, 0.5932], ["Al", 0.2386, 0.759, 0.5818], ["O", 0.726, 0.5682, 0.6971], ["O", 0.3775, 0.9006, 0.9848], ["Al", 0.0254, 0.3147, 0.6934], ["O", 0.7382, 0.5948, 0.9662], ["O", 0.2329, 0.5431, 0.9462], ["O", 0.6236, 0.1211, 0.4591], ["O", 0.4195, 0.866, 0.6743], ["O", 0.0889, 0.6944, 0.576], ["O", 0.8424, 0.6495, 0.5988], ["O", 0.9564, 0.0815, 0.5893], ["O", 0.7092, 0.4207, 0.8018], ["O", 0.6747, 0.1927, 0.871], ["O", 0.6696, 0.9002, 0.6841], ["Al", 0.8221, 0.1984, 0.8399], ["Al", 0.5358, 0.6592, 0.5834], ["Al", 0.7046, 0.6727, 0.8422], ["O", 0.1163, 0.0196, 0.8832], ["Al", 0.1595, 0.7103, 0.6833], ["Al", 0.8515, 0.4643, 0.8158], ["O", 0.2301, 0.841, 0.7162], ["O", 0.7949, 0.524, 0.537], ["O", 0.0318, 0.6814, 0.9654], ["O", 0.9821, 0.0091, 0.5014], ["Al", 0.0619, 0.3767, 0.8635], ["O", 0.0288, 0.6556, 0.6521], ["Al", 0.3372, 0.9663, 0.5185], ["O", 0.5506, 0.224, 0.7917], ["O", 0.0913, 0.6489, 0.7306], ["O", 0.8762, 0.7852, 0.7262], ["Al", 0.0035, 0.6713, 0.8472]]}, "structure_after_r2scan": {"lattice_angstrom": [[11.106, 0.0, 0.0], [0.0, 11.106, 0.0], [0.0, 0.0, 31.257]], "sites_fractional": [["Si", 0.0893, 0.0186, 0.4686], ["Ge", 0.2251, 0.2403, 0.4398], ["Si", 0.0281, 0.5101, 0.4413], ["Ge", 0.2245, 0.7346, 0.4448], ["Si", 0.5277, 0.0125, 0.4485], ["Ge", 0.736, 0.2153, 0.4331], ["Si", 0.5252, 0.5046, 0.4456], ["Ge", 0.7303, 0.7235, 0.4436], ["Si", 0.1221, 0.3771, 0.3947], ["Ge", 0.3779, 0.1173, 0.4045], ["Si", 0.0932, 0.9018, 0.4048], ["Ge", 0.3787, 0.6187, 0.4024], ["Si", 0.618, 0.3669, 0.3969], ["Ge", 0.897, 0.0976, 0.3973], ["Si", 0.6196, 0.8703, 0.4018], ["Ge", 0.88, 0.6198, 0.4012], ["Si", 0.9987, 0.2463, 0.3541], ["Ge", 0.2434, 0.9974, 0.3581], ["Si", 0.9995, 0.7528, 0.3581], ["Ge", 0.251, 0.5011, 0.354], ["Si", 0.4948, 0.2426, 0.3553], ["Ge", 0.7432, 0.9952, 0.355], ["Si", 0.4992, 0.7464, 0.3566], ["Ge", 0.7473, 0.4976, 0.3555], ["Si", 0.1223, 0.125, 0.3109], ["Ge", 0.3778, 0.375, 0.3109], ["Si", 0.1223, 0.625, 0.3109], ["Ge", 0.3778, 0.875, 0.3109], ["Si", 0.6223, 0.125, 0.3109], ["Ge", 0.8778, 0.375, 0.3109], ["Si", 0.6223, 0.625, 0.3109], ["Ge", 0.8778, 0.875, 0.3109], ["Si", 0.0027, 0.0, 0.2665], ["Ge", 0.2472, 0.25, 0.2665], ["Si", 0.0027, 0.5, 0.2665], ["Ge", 0.2472, 0.75, 0.2665], ["Si", 0.5027, 0.0, 0.2665], ["Ge", 0.7472, 0.25, 0.2665], ["Si", 0.5027, 0.5, 0.2665], ["Ge", 0.7472, 0.75, 0.2665], ["Si", 0.1223, 0.375, 0.2221], ["Ge", 0.3778, 0.125, 0.2221], ["Si", 0.1223, 0.875, 0.2221], ["Ge", 0.3778, 0.625, 0.2221], ["Si", 0.6223, 0.375, 0.2221], ["Ge", 0.8778, 0.125, 0.2221], ["Si", 0.6223, 0.875, 0.2221], ["Ge", 0.8778, 0.625, 0.2221], ["Si", 0.0027, 0.25, 0.1777], ["Ge", 0.2472, 0.0, 0.1777], ["Si", 0.0027, 0.75, 0.1777], ["Ge", 0.2472, 0.5, 0.1777], ["Si", 0.5027, 0.25, 0.1777], ["Ge", 0.7472, 0.0, 0.1777], ["Si", 0.5027, 0.75, 0.1777], ["Ge", 0.7472, 0.5, 0.1777], ["Si", 0.1223, 0.125, 0.1332], ["Ge", 0.3778, 0.375, 0.1332], ["Si", 0.1223, 0.625, 0.1332], ["Ge", 0.3778, 0.875, 0.1332], ["Si", 0.6223, 0.125, 0.1332], ["Ge", 0.8778, 0.375, 0.1332], ["Si", 0.6223, 0.625, 0.1332], ["Ge", 0.8778, 0.875, 0.1332], ["Si", 0.0041, 0.0028, 0.0891], ["Ge", 0.2441, 0.2532, 0.0889], ["Si", 0.0098, 0.4986, 0.09], ["Ge", 0.2467, 0.7493, 0.0868], ["Si", 0.5064, 0.0009, 0.0885], ["Ge", 0.7435, 0.249, 0.0884], ["Si", 0.5047, 0.5028, 0.0869], ["Ge", 0.7427, 0.7509, 0.089], ["Si", 0.1231, 0.3767, 0.0416], ["Ge", 0.3889, 0.14, 0.0473], ["Si", 0.1166, 0.8764, 0.0426], ["Ge", 0.3823, 0.6296, 0.0406], ["Si", 0.6223, 0.374, 0.0415], ["Ge", 0.8831, 0.1309, 0.0459], ["Si", 0.6252, 0.879, 0.0411], ["Ge", 0.8855, 0.6281, 0.0507], ["Si", 0.9769, 0.2733, 0.9995], ["Ge", 0.2674, 0.0038, 0.0067], ["Si", 0.975, 0.763, 0.002], ["Ge", 0.2754, 0.4789, 0.9972], ["Si", 0.4849, 0.2693, 0.9956], ["Ge", 0.7839, 0.9849, 0.0001], ["Si", 0.4721, 0.7896, 0.9986], ["Ge", 0.7795, 0.4875, 0.0062], ["Al", 0.9505, 0.7612, 0.6099], ["O", 0.3709, 0.0461, 0.801], ["Al", 0.5481, 0.7326, 0.7906], ["Al", 0.3841, 0.7618, 0.7244], ["O", 0.3389, 0.0692, 0.6501], ["Al", 0.113, 0.611, 0.926], ["O", 0.8787, 0.8315, 0.5639], ["O", 0.2461, 0.1189, 0.7337], ["Al", 0.5463, 0.8559, 0.6502], ["O", 0.4051, 0.2675, 0.7127], ["O", 0.5091, 0.743, 0.95], ["Al", 0.0985, 0.511, 0.7705], ["O", 0.5653, 0.6933, 0.6447], ["O", 0.7757, 0.7669, 0.4949], ["Al", 0.1457, 0.2532, 0.7736], ["O", 0.5347, 0.09, 0.7234], ["Al", 0.279, 0.6308, 0.8088], ["Al", 0.3684, 0.8944, 0.8063], ["O", 0.2254, 0.0074, 0.4861], ["O", 0.5463, 0.941, 0.6038], ["O", 0.1231, 0.6327, 0.8121], ["Mg", 0.6172, 0.9075, 0.5457], ["O", 0.2901, 0.6534, 0.6918], ["O", 0.9196, 0.4177, 0.6941], ["Al", 0.4757, 0.3889, 0.5401], ["O", 0.9755, 0.4366, 0.4816], ["O", 0.76, 0.2888, 0.4858], ["Al", 0.8354, 0.8316, 0.7814], ["O", 0.9087, 0.3266, 0.8505], ["O", 0.3235, 0.7535, 0.7783], ["Al", 0.8367, 0.4877, 0.5934], ["O", 0.7438, 0.0448, 0.5406], ["Al", 0.9803, 0.2417, 0.5915], ["Al", 0.5101, 0.8312, 0.8954], ["O", 0.5601, 0.5167, 0.9094], ["Mg", 0.2653, 0.1459, 0.8423], ["Mg", 0.9071, 0.5975, 0.7195], ["O", 0.5666, 0.6014, 0.8252], ["O", 0.1903, 0.8925, 0.824], ["O", 0.4725, 0.813, 0.8392], ["O", 0.0043, 0.9723, 0.7674], ["O", 0.3501, 0.334, 0.5715], ["Al", 0.6411, 0.106, 0.924], ["O", 0.986, 0.4357, 0.6], ["Al", 0.6019, 0.3493, 0.6065], ["Mg", 0.457, 0.0917, 0.6046], ["Al", 0.2596, 0.9354, 0.6664], ["O", 0.7653, 0.0613, 0.9515], ["Al", 0.8248, 0.8877, 0.6913], ["O", 0.5004, 0.8729, 0.7624], ["O", 0.0454, 0.52, 0.8852], ["O", 0.7053, 0.7597, 0.8004], ["Al", 0.0444, 0.0127, 0.83], ["O", 0.3518, 0.0959, 0.5539], ["Al", 0.3098, 0.4051, 0.8194], ["Al", 0.8819, 0.0838, 0.7522], ["Al", 0.1126, 0.0288, 0.7287], ["O", 0.5131, 0.6652, 0.7363], ["Al", 0.5734, 0.595, 0.6911], ["O", 0.4762, 0.4476, 0.4901], ["O", 0.1362, 0.2569, 0.5744], ["O", 0.5461, 0.2307, 0.6373], ["O", 0.3063, 0.2665, 0.7912], ["Al", 0.5479, 0.2213, 0.6927], ["O", 0.4534, 0.4931, 0.6728], ["O", 0.7588, 0.9674, 0.7623], ["O", 0.1252, 0.6106, 0.457], ["O", 0.8569, 0.2839, 0.5558], ["Al", 0.7245, 0.1988, 0.5321], ["Al", 0.6251, 0.6359, 0.934], ["Al", 0.8552, 0.3953, 0.5112], ["O", 0.6548, 0.7429, 0.8918], ["Al", 0.2884, 0.1798, 0.6841], ["Al", 0.6771, 0.2861, 0.7725], ["O", 0.5371, 0.1891, 0.9562], ["O", 0.0342, 0.193, 0.9617], ["O", 0.34, 0.8911, 0.8995], ["O", 0.2709, 0.2838, 0.4914], ["O", 0.8683, 0.0439, 0.6958], ["Al", 0.9685, 0.0507, 0.6479], ["O", 0.8808, 0.8626, 0.9838], ["O", 0.9511, 0.7907, 0.8178], ["O", 0.4866, 0.9559, 0.4959], ["O", 0.1996, 0.8152, 0.6369], ["Al", 0.133, 0.1409, 0.9237], ["O", 0.0212, 0.1843, 0.7354], ["O", 0.3799, 0.3618, 0.9808], ["Al", 0.3448, 0.5817, 0.6455], ["O", 0.9766, 0.2214, 0.6482], ["O", 0.8809, 0.375, 0.9824], ["Mg", 0.3185, 0.429, 0.7173], ["O", 0.2168, 0.5019, 0.6241], ["O", 0.8996, 0.0546, 0.8442], ["Al", 0.5231, 0.224, 0.8496], ["Al", 0.6128, 0.9598, 0.7376], ["Al", 0.4863, 0.5122, 0.8626], ["O", 0.738, 0.4016, 0.6281], ["O", 0.2962, 0.5078, 0.7732], ["O", 0.1374, 0.3793, 0.7331], ["O", 0.595, 0.2768, 0.5544], ["O", 0.0868, 0.1577, 0.4511], ["O", 0.9198, 0.8824, 0.6457], ["Al", 0.2269, 0.3486, 0.6087], ["O", 0.802, 0.1934, 0.7835], ["Al", 0.8937, 0.983, 0.5477], ["O", 0.1151, 0.0301, 0.6714], ["Al", 0.0718, 0.562, 0.6137], ["Al", 0.7828, 0.6974, 0.5462], ["O", 0.1365, 0.3899, 0.8154], ["Mg", 0.0971, 0.7923, 0.7769], ["O", 0.6271, 0.7284, 0.5588], ["Al", 0.4088, 0.1591, 0.764], ["O", 0.5376, 0.4838, 0.5828], ["Al", 0.1909, 0.8721, 0.8812], ["O", 0.1172, 0.1394, 0.8104], ["O", 0.4101, 0.1442, 0.8784], ["O", 0.8431, 0.5907, 0.8501], ["Al", 0.2632, 0.2197, 0.5405], ["Al", 0.3942, 0.0353, 0.9192], ["O", 0.5458, 0.9782, 0.9155], ["Al", 0.7675, 0.4077, 0.6853], ["O", 0.2996, 0.8411, 0.5472], ["O", 0.2645, 0.0793, 0.9517], ["O", 0.1083, 0.7386, 0.8893], ["O", 0.1581, 0.2586, 0.8875], ["O", 0.6278, 0.6021, 0.4573], ["O", 0.3323, 0.5504, 0.8518], ["O", 0.9394, 0.501, 0.7772], ["O", 0.2091, 0.2964, 0.661], ["O", 0.6718, 0.3034, 0.7141], ["O", 0.45, 0.3655, 0.8467], ["O", 0.3713, 0.6622, 0.5979], ["Al", 0.2371, 0.7568, 0.5855], ["O", 0.7199, 0.5497, 0.7], ["O", 0.3795, 0.8991, 0.9869], ["Al", 0.0302, 0.3043, 0.6942], ["O", 0.7365, 0.5941, 0.9679], ["O", 0.2349, 0.5377, 0.9474], ["O", 0.6283, 0.1162, 0.461], ["O", 0.4094, 0.862, 0.6804], ["O", 0.0904, 0.6878, 0.5795], ["O", 0.8407, 0.6434, 0.6018], ["O", 0.9544, 0.0748, 0.5903], ["O", 0.7074, 0.4064, 0.8041], ["O", 0.6713, 0.1828, 0.8721], ["O", 0.6626, 0.8919, 0.6878], ["Al", 0.8217, 0.187, 0.8424], ["Al", 0.5314, 0.6457, 0.5903], ["Al", 0.7045, 0.6656, 0.8461], ["O", 0.1174, 0.0149, 0.887], ["Al", 0.141, 0.7237, 0.6882], ["Al", 0.8478, 0.4529, 0.8191], ["O", 0.1897, 0.8667, 0.7186], ["O", 0.7946, 0.519, 0.5392], ["O", 0.0324, 0.6764, 0.967], ["O", 0.9858, 0.9995, 0.5034], ["Al", 0.0613, 0.3683, 0.8663], ["O", 0.0218, 0.6586, 0.6555], ["Al", 0.3383, 0.9671, 0.5206], ["O", 0.546, 0.2141, 0.7924], ["O", 0.0846, 0.6445, 0.7341], ["O", 0.8667, 0.7759, 0.7286], ["Al", 0.0016, 0.6601, 0.8502]]}, "definitions": "The barrier for holes is the channel's valence edge less the insulator's, and that for electrons is the insulator's conduction edge less the channel's. By our own rule, the glass's valence edge passes over one filled level for every 20 anions, which in oxides usually puts it 0.2 to 0.7 eV under the highest, and with nitrogen can put it further. Its conduction edge passes over up to as many empty levels that are spread over fewer than ten atoms.", "run_times": ["r²SCAN and HSE06 on the channel's crystal in our DFT code (8 atoms): 40 s on 16 vCPUs (AMD EPYC).", "melt, quench and vibrations of the glass with PET-MAD, 6 runs (125 atoms): 3,907 to 4,171 s each on 4 vCPUs (AMD EPYC).", "r²SCAN relaxation of the glass in our DFT code, 6 runs (125 atoms): 93 to 195 s each on 16 vCPUs (AMD EPYC).", "levels of the glass in our DFT code, once with HSE06 and twice with dielectric-dependent PBE0, 6 runs (125 atoms): 194 to 330 s each on 16 vCPUs (AMD EPYC).", "melt and quench of the insulator on the channel with PET-MAD, 10 runs (251 atoms): 583 to 1,662 s each on 16 vCPUs (AMD EPYC, Intel Xeon).", "r²SCAN relaxation of the stack in our DFT code, 10 runs (251 atoms): 136 to 243 s each on 16 vCPUs (AMD EPYC, Intel Xeon)."]}